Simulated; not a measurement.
{"formula": "V2WMn3", "space_group": "P4/mmm", "property": "electric field gradients and quadrupole couplings", "method": {"name": "r²SCAN", "program": "dft", "known_error": "In our tests on 74 crystals, none a known magnet or with a U, 83 quadrupole couplings lay typically 10% from the measured ones, but small ones can be far off, and in four salts with nearly degenerate d orbitals Fe's Mössbauer splittings were mostly 1.6 to 3 times too large."}, "notes": ["The gradients are for atoms at rest. Vzz is the tensor's principal value of largest size. A coupling is the size of eQVzz/h, for the isotope's tabulated quadrupole moment Q (Stone, IAEA, INDC(NDS)-0833, 2021). A site's number counts its element's sites in the structure's order.", "Spin–orbit coupling is left out, which can move the gradients at and beside W. In our tests it moved some heavy elements' by next to nothing, and Bi's in Bi₂Se₃ by over half.", "We haven't compared a gradient at W with measurement, so the known error doesn't cover it.", "The gradients are those of the magnetic state, whose order, uneven filling of the orbitals or slight distortion can give a site a gradient or an asymmetry that the structure's symmetry forbids. Where it makes a site's atoms differ, the largest is given. An NQR line leaves out the hyperfine field of that order, which would split it.", "The remaining notes are on the crystal's structure and ground state.", "r²SCAN can give a metal moments that are too large, or that the real one lacks, and can choose the wrong order.", "r²SCAN's large moments on V made several metals' volumes over 5% too large in our tests."], "caution": "Some of these results are doubtful; see the notes after them.", "values": {"sites": {"V": {"Vzz_1e21_V_per_m2": -0.07, "asymmetry": 0.0, "Vzz_axis": "along c", "isotope": "51V", "quadrupole_coupling_size_MHz": 0.09, "highest_NQR_line_MHz": 0.019}, "W": {"Vzz_1e21_V_per_m2": 5.05, "asymmetry": 0.0}, "Mn1": {"Vzz_1e21_V_per_m2": -0.22, "asymmetry": 0.0, "isotope": "55Mn", "quadrupole_coupling_size_MHz": 1.75, "highest_NQR_line_MHz": 0.524}, "Mn2": {"Vzz_1e21_V_per_m2": 0.32, "asymmetry": 0.0, "isotope": "55Mn", "quadrupole_coupling_size_MHz": 2.57, "highest_NQR_line_MHz": 0.772}}}, "structure": {"cell": {"a": 2.959, "c": 9.135}, "sites": [["V", "2g", 0, 0, 0.3351], ["W", "1a", 0, 0, 0], ["Mn", "1d", 0.5, 0.5, 0.5], ["Mn", "2h", 0.5, 0.5, 0.1755]], "relaxed_in": "r²SCAN", "starting_structure": "a calculated one from the Alexandria database"}, "ground_state": {"method": "r²SCAN", "program": "dft", "energy_above_hull_meV_per_atom": 105, "magnetic_order": "ferrimagnetic"}, "notes_on_the_results": {"notes": ["At V, a coarser mesh of k-points changes the gradient by 17%.", "By Löwdin's projections, V's d orbitals hold 3.94 electrons, and dxy + dx²−y² − (dxz + dyz)/2 − dz² is −0.01, with z along the axis of Vzz. These counts move charge from anions to cations, so they compare only between sites with like neighbours, and to about 0.03 electron. A positive imbalance makes Vzz more positive, but uneven p orbitals, which aren't counted, often outweigh it.", "At W, Mn1 and Mn2, a coarser mesh of k-points may change the gradient by up to a quarter, or by 0.04 × 10²¹ V/m² where it is small."]}, "run_times": {"this_property": ["r²SCAN single point with electric field gradients, 2 runs (6 atoms, spin-polarised): 32 s (2,250 k-points) and 34 s (4,704 k-points) on 16 vCPUs (AMD EPYC).", "r²SCAN single point (6 atoms, 1,152 k-points, spin-polarised): 57 s on 4 vCPUs (AMD EPYC).", "Together these used 21 vCPU-minutes."]}}